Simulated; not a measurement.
{"formula": "CrFe4Pd15", "space_group": "P4/mmm", "property": "orbital make-up of the electronic states", "method": {"name": "r²SCAN, with Löwdin's projections of the states", "program": "our DFT code", "known_error": "In our tests on 61 crystals, our DFT code and VASP agreed within 0.05 eV on a centre and 1 point on a share nine times in ten, but another choice of orbitals often changes a share by 10 to 60% of itself, and typically moves a centre by 0.1 eV, or by 0.3 for an early metal's d and 0.7 for a metal's p."}, "notes": ["Our DFT code projects the states on free atoms' orbitals, made orthogonal by Löwdin's method, and our own script averages over energy, so counts and shares are approximate.", "A shell's centre is the mean energy of the middle 80% of its filled states, over all its element's atoms, and its marks are the means around their 10% and 90% points. Its count includes its share of the bonds, so a formally empty shell has one too.", "Energies are from the Fermi level, and states are counted down to −12 eV, or −17 for Cr 3d. A shell may have gaps between its marks, so its centre is a mean and needn't be a level. Weight in a distant band can pull a mark far out, and the centre too.", "Densities of states are of both spins, and are converged to about 5%, except beside narrow peaks and in dips. Those at the Fermi level are averaged over about 0.1 eV, so beside a steep edge they take in its tail.", "The rest of the states lies in shells that aren't named, such as most elements' outer s, or in no orbital, as between the atoms. Most metals' empty p shells aren't projected on, so their neighbours' counts and shares take in part of that weight.", "The remaining notes are on the crystal's structure and ground state.", "r²SCAN puts the magnetic metals Cr, Fe and Co too low in energy beside many of their compounds, so one that has been made can seem unstable, most of all where that element is among its competing phases.", "r²SCAN can give a metal moments that are too large, or that the real one lacks, and can choose the wrong order."], "caution": "The crystal's structure or ground state is in some doubt; see the notes after the results.", "structure": {"cell": {"a": 3.869, "c": 19.335}, "sites": [["Cr", "1a", 0, 0, 0], ["Fe", "2g", 0, 0, 0.2002], ["Fe", "2g", 0, 0, 0.4002], ["Pd", "1c", 0.5, 0.5, 0], ["Pd", "2e", 0, 0.5, 0.5], ["Pd", "2h", 0.5, 0.5, 0.2019], ["Pd", "2h", 0.5, 0.5, 0.4007], ["Pd", "4i", 0, 0.5, 0.1035], ["Pd", "4i", 0, 0.5, 0.3014]], "relaxed_in": "r²SCAN", "starting_structure": "a calculated one from the Alexandria database"}, "values": {"filled_shells": {"Cr 3d": {"electrons_per_atom": 4.8, "centre_eV": -1.68, "lower_mark_eV": -4.2, "upper_mark_eV": -0.2}, "Fe 3d": {"electrons_per_atom": 6.3, "centre_eV": -4.07, "lower_mark_eV": -5.5, "upper_mark_eV": -1.3}, "Pd 4d": {"electrons_per_atom": 9.3, "centre_eV": -2.94, "lower_mark_eV": -5.0, "upper_mark_eV": -1.0}}, "states_at_the_fermi_level_per_eV_per_atom": 0.65, "mean_states_per_eV_per_atom_in_ranges_from_the_fermi_level": {"−1.5 to 0 eV": 1.11, "−0.3 to 0 eV": 0.88, "0 to 0.3 eV": 0.55, "0 to 1.5 eV": 0.79}, "shares_at_the_fermi_level_percent": {"Pd 4d": 62, "Fe 3d": 13, "Cr 3d": 10, "the rest": 15}, "states_at_the_fermi_level_per_eV_per_atom_of_its_element": {"Cr 3d": 1.27, "Fe 3d": 0.41, "Pd 4d": 0.54}}, "ground_state": {"method": "r²SCAN", "program": "our DFT code", "energy_above_hull_meV_per_atom": 10, "magnetic_order": "ferrimagnetic", "kind_of_order_is_decided_in_this_method": false}, "notes_on_the_results": {"notes": ["Within 1.5 eV of the Fermi level the density of states, per eV and atom and averaged over about 0.1 eV, is highest (1.93) at the lower end of that range. Within 1.5 eV of the Fermi level it is lowest (0.28) at the upper end of that range.", "The remaining notes are on the crystal's structure and ground state.", "The magnetic order is undecided, since the lowest states are too close to rank with confidence."]}, "run_times": {"this_property": ["Our DFT code, r²SCAN single point with density of states (20 atoms, 243 k-points, 1,156-point k-mesh for the density of states, spin-polarised): 3.4 min on 16 vCPUs (Intel Xeon)."]}}